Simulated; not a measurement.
{"formula": "Cr2GaC", "space_group": "P6_3/mmc", "property": "relaxed structure and ground state", "method": {"name": "PBE0", "program": "dft", "in_general": "The crystal is relaxed with density functional theory in a plane-wave PAW code, using PBE0, a hybrid functional with a quarter of exact exchange, with spin. DFT starts from a learned potential's guess (PET-MAD or PET-OMat) where that lies near the starting structure, and from the starting structure too where the guess goes far. A few collinear magnetic orders are tried wherever a moment survives, and the relaxation keeps the starting symmetry unless such an order lowers it. All this is at 0 K, for perfectly ordered crystals, without zero-point energy, spin–orbit coupling, a Hubbard U or long-range dispersion forces. Here r²SCAN relaxes each crystal first and searches its magnetic orders. PBE0 then relaxes it again on a coarser k-mesh, and its energy is corrected to the usual mesh by the change that r²SCAN shows between the two. In HSE06, where we tested it, that leaves an error of about 2 meV per atom in an insulator, and up to 20 in a metal. Where both functionals give a crystal no moments and a gap of over 0.15 eV, and r²SCAN shows that the coarser mesh displaces its structure, that is corrected in the same way.", "caveats": ["In a magnetic alloy or element, PBE0 has several states of the d orbitals, and one of lower symmetry may lie below this one. In our tests in HSE06 one did in four of eight such metals, by 0.04 to 0.21 eV per atom. Opposed spins can themselves lower the symmetry and reach such a state, so the difference between the two orders may be off by as much."]}, "notes": ["In a magnetic alloy or element, PBE0 has several states of the d orbitals, and one of lower symmetry may lie below this one. In our tests in HSE06 one did in four of eight such metals, by 0.04 to 0.21 eV per atom. Opposed spins can themselves lower the symmetry and reach such a state, so the difference between the two orders may be off by as much.", "PBE0 began from r²SCAN's result, and ran on a coarser k-mesh. Its energy is corrected to the usual mesh by the change that r²SCAN shows between the two, which in a metal leaves it uncertain by 5 to 20 meV per atom."], "values": {"volume_Å3_per_atom": 12.12, "density_g_per_cm3": 6.36, "formation_energy_eV_per_atom": 0.03, "band_gap_eV": 0.0, "magnetic_order": "antiferromagnetic", "net_spin_moment_μB_per_formula_unit": 0.0, "largest_atomic_spin_moment_μB": 2.23}, "structure": {"cell": {"a": 2.968, "c": 12.711}, "sites": [["Cr", "4f", "1/3", "2/3", 0.584], ["Ga", "2c", "1/3", "2/3", 0.25], ["C", "2a", 0, 0, 0]], "relaxed_in": "PBE0", "starting_structure": "a calculated one from the Materials Project", "before_relaxation": {"space_group": "P6_3/mmc", "cell": {"a": 2.843, "c": 12.421}, "sites": [["Cr", "4f", "1/3", "2/3", 0.5855], ["Ga", "2c", "1/3", "2/3", 0.25], ["C", "2a", 0, 0, 0]]}}, "notes_on_the_results": {"notes": ["Relaxed Cr₂GaC: space group P6_3/mmc, 8 atoms in the primitive cell, 12.12 Å³ per atom, 6.36 g/cm³", "Neighbours: Cr has 3 C at 2.02 Å, 3 Ga at 2.72 Å and 9 Cr (3 at 2.74 and 6 at 2.97 Å). Ga has 6 Cr at 2.72 Å and 6 Ga at 2.97 Å [anticuboctahedron]. C has 6 Cr at 2.02 Å [CCr₆ octahedron, angles 85 to 95°].", "Formation energy: 0.030 eV per atom, from antiferromagnetic bcc Cr (space group Im-3m), α-Ga (space group Cmce) and graphite (space group P6_3/mmc).", "Magnetism: antiferromagnetic, with no net moment. Spins are opposed in all of the Cr–Cr pairs at 2.74 Å and in none at 2.97 Å. The spins form (001) layers 2.1 to 4.2 Å apart, two up and two down. The moments within atomic spheres, whose radii are about 0.4 of each atom's shortest bond and so grow with it, are Cr ±2.23, Ga ±0.17 μB. r²SCAN searched the magnetic orders from 15 collinear starts, and its best with opposed spins was then relaxed in PBE0, as were parallel spins. In PBE0 it lies 126 meV per Cr below them, give or take 40 on these k-meshes. In r²SCAN itself, the best order with opposed spins lies 102 meV per Cr below parallel spins.", "r²SCAN had relaxed the crystal to 11.86 Å³ per atom.", "Band gap (PBE0): none, so it is a metal."]}, "run_times": {"this_calculation": ["r²SCAN single point, 24 runs: from 4 s (8 atoms, 432 k-points, spin-polarised, light settings) to 77 s (8 atoms, 1,156 k-points, spin-polarised) on 4 vCPUs, summing to 7.9 min.", "r²SCAN relaxation, 6 runs (spin-polarised): from 26 s (8 atoms, 507 k-points, 6 steps) to 66 s (16 atoms, 216 k-points, 7 steps) on 4 vCPUs, summing to 3.9 min.", "r²SCAN relaxation, 2 runs (spin-polarised): 10 s (8 atoms, 507 k-points, 5 steps) and 21 s (16 atoms, 180 k-points, 9 steps) on 16 vCPUs (AMD EPYC).", "r²SCAN relaxation, with its SCF unconverged (8 atoms, 507 k-points, spin-polarised): 2.5 min on 4 vCPUs (Intel Xeon 6975P-C).", "r²SCAN relaxation (8 atoms, 507 k-points, spin-polarised, 6 steps): 2.2 min on 16 vCPUs (AMD EPYC).", "PBE0 single point, 5 runs (8 atoms, 162 k-points, spin-polarised): 80 s to 7.5 min each on 16 vCPUs, summing to 17 min.", "PBE0 single point, with its SCF unconverged, 2 runs (8 atoms, 162 k-points, spin-polarised): 33 to 89 s each on 16 vCPUs.", "PBE0 relaxation, 2 runs (8 atoms, 162 k-points, spin-polarised): 4.8 min (7 steps) and 30 min (5 steps) on 16 vCPUs.", "Together these used 16 vCPU-hours."]}}